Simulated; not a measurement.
{"formula": "CsNaSnO3", "space_group": "Cmcm", "property": "core-level shift in X-ray photoemission", "of": {"line": "Cs 3d", "reference": "caesium, in space group 229"}, "method": {"name": "r²SCAN without spin–orbit coupling, with a core electron taken out of one atom in a supercell of 36 atoms, and the valence electrons relaxed (ΔSCF). Our own script subtracts the reference crystal's result", "program": "VASP 6.6.1, with our DFT code and pydefect 0.10.1 for a charged supercell's images", "known_error": "In our tests on 16 lines of oxides with a gap, 11 shifts were 0.4 to 1.5 eV above the measured ones, by 1.1 on average, and the others, which were Ti's and those of the narrow-gap Bi₂O₂Se, were up to 0.8 below them."}, "notes": ["The hole leaves the supercell charged. The screening part includes a correction of +0.75 eV for its periodic images, with the electrons' permittivity of 3.0 to 3.5 that our DFT code gives in r²SCAN.", "Counted from the valence band's top, as the known error's measurements of such crystals are too, a shift tells as much of that top as of the atom's charge. Counted from the Fermi level, as most spectra are, the line would lie higher by up to that top's real distance from the conduction band. The top is r²SCAN's, whose error differs between kinds of state, so a small shift between two crystals with unlike tops may be the functional's.", "A positive shift is a higher binding energy than the reference's. The initial-state part is from the level's depth in the ground state, and the screening part is positive where the hole is screened less well than in the reference. Satellites, vibrations and surfaces are left out.", "The level's depth is from the crystal's own cell, and the screening part from two runs of the supercell with the same settings, with the hole and without. There the hole's atom is a species of its own, and the others may have softer PAW files.", "The reference was calculated at its measured structure.", "The remaining notes are on the crystal's structure and ground state.", "The gap in r²SCAN is typically 20 to 30% too narrow, by our tests."], "structure": {"cell": {"a": 6.118, "b": 11.572, "c": 5.837}, "sites": [["Cs", "4c", 0, 0.2311, 0.25], ["Na", "4c", 0, 0.9217, 0.25], ["Sn", "4c", 0, 0.5541, 0.25], ["O", "4c", 0, 0.7212, 0.25], ["O", "8e", 0.2811, 0, 0]], "relaxed_in": "r²SCAN", "starting_structure": "a calculated one from the Open Quantum Materials Database"}, "values": {"binding_energy_from_the_valence_band_top_eV": 723.27, "binding_energy_shift_eV": -3.33, "initial_state_part_eV": -4.52, "screening_part_eV": 1.19, "counted_from": "the valence band's top", "reference_counted_from": "the Fermi level"}, "ground_state": {"method": "r²SCAN", "program": "our DFT code", "energy_above_hull_meV_per_atom": 48, "magnetic_order": "none"}, "notes_on_the_results": {"notes": ["The remaining notes are on the crystal's structure and ground state.", "The crystal's relaxation began in space group C2/c with 12 atoms in the primitive cell, and ended within 0.03 Å of the higher symmetry of space group Cmcm."]}, "run_times": {"this_property": ["Our DFT code, r²SCAN DFPT permittivity and Born charges with their ground state (12 atoms, 90 k-points, further k-points of its own for the field's response): 31 s on 16 vCPUs (Intel Xeon).", "pydefect, image-charge correction: 2 s on 4 vCPUs (AMD EPYC).", "Its runs, timed or not, include those on its reference."]}}